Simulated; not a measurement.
{"formula": "Rb3Au2TlBi2", "space_group": "Pm", "property": "spin–orbit splittings at the band edges", "method": {"name": "r²SCAN with spin–orbit coupling", "program": "dft", "known_error": "In our tests on 11 semiconductors with no atom heavier than tellurium, r²SCAN's split-off energies were typically 5% under the measured ones (in Carrier and Wei, arXiv:cond-mat/0403409), while its gaps are usually too narrow, and its spin splittings have had only one test against measurement (Sakano et al., arXiv:1205.3005)."}, "notes": ["The bands, and so the gap, were made self-consistent with spin–orbit coupling, with no atom moved.", "The remaining notes are on the crystal's structure and ground state.", "Without spin–orbit coupling, the gap in r²SCAN+rVV10 of a compound of Pb, Bi or Po can be far wider than the real one, as it is in PbTe and Bi₂Te₃.", "With spin–orbit coupling a gap in r²SCAN+rVV10 is usually too narrow, so it needn't be nearer the real one than the gap without."], "structure": {"cell": {"a": 6.315, "b": 6.992, "c": 6.977, "beta": 111.71}, "sites": [["Rb", "1a", 0, 0, 0], ["Rb", "1a", 0.3659, 0, 0.6941], ["Rb", "1b", 0.0105, 0.5, 0.2612], ["Au", "2c", 0.4911, 0.2772, 0.1637], ["Tl", "1b", 0.653, 0.5, 0.582], ["Bi", "1a", 0.7528, 0, 0.4173], ["Bi", "1b", 0.2391, 0.5, 0.8298]], "relaxed_in": "r²SCAN+rVV10", "starting_structure": "a calculated one from the Open Quantum Materials Database"}, "values": {"r²SCAN_gap_without_the_coupling_eV": 0.15, "r²SCAN_gap_with_the_coupling_eV": 0.0}, "ground_state": {"method": "r²SCAN+rVV10", "program": "dft", "energy_above_hull_meV_per_atom": 34, "magnetic_order": "none"}, "notes_on_the_results": {"notes": ["With the coupling any gap is under 0.05 eV in this functional, so there are no band edges to tell of.", "HSE06 with the coupling keeps a gap, of 0.10 eV."]}, "run_times": {"this_property": ["r²SCAN single point, 2 runs (8 atoms): 19 s (36 k-points) and 43 s (150 k-points) on 4 vCPUs (Intel Xeon).", "r²SCAN single point with band energies (8 atoms, 90 k-points, bands at 161 k-points): 17 s on 16 vCPUs (Intel Xeon).", "r²SCAN single point with band energies (8 atoms, 90 k-points, bands at 26 k-points): 40 s on 4 vCPUs (Intel Xeon).", "r²SCAN+SOC single point with band energies (8 atoms, 48 k-points, with a search for the band edges over many further k-points): 78 s on 16 vCPUs (Intel Xeon).", "Together these used 32 vCPU-minutes."]}}